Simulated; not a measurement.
{"material": "amorphous Ca₀.₈Si₀.₂O₁.₂ on monolayer WSe₂", "family": "amorphous insulators on monolayer channels", "design": {"channel": "WSe2", "host": "Ca", "guest": "Si", "share": 0.2, "nitrogen": 0}, "what": "one periodic stack of amorphous Ca₀.₈Si₀.₂O₁.₂ and monolayer WSe₂, with two interfaces", "formula": "Ca48W12H8O76Se24Si12", "method": "A stack is periodic, with one perfect trigonal prismatic sheet of 12 formula units between the two faces of a film of the insulator. The film was melted and quenched alone by the learned potential PET-MAD, with every mass set to 25 u, and four hydrogens on each face, which extra anions balance (two H₂O in an oxide). Restraints kept it within 21 Å, the anions apart, and each hydrogen on an anion near its face. That potential, with D3's dispersion, laid the sheet on the film and set the stack's height. Then r²SCAN+rVV10 relaxed its atoms for up to about eight steps at Γ, and r²SCAN at one other k-point lined up the sheet and the film's middle by the potentials at their atoms. The insulator's edges are medians over 6 cells of the glass alone, which PET-MAD quenched and r²SCAN relaxed. They are from PBE0 with 1/ε∞ of exact exchange, in one snapshot of PET-MAD's zero-point and 300 K vibrations. The sheet is cut from the 2H crystal, as r²SCAN+rVV10 relaxes that. Its edges are the free sheet's in HSE06, each moved as spin–orbit coupling moves r²SCAN's. The code is our DFT code, but for the crystal, the spin–orbit shifts and the glass's ε∞, which are VASP's.", "check_against_measurements": {"summary": "This method failed its check, against 20 barriers for holes by photoemission on MoS₂ and WS₂ of one or more layers. A change of insulator was 1.31 eV off (root mean square), where 0.5 was allowed and predicting no change gives 1.28. The values were 1.0 eV off, and the worst, one each of TiO₂ and ZnO, 2.5 eV. Three changes of channel on silica were 0.95 eV off, against 0.57. Six conduction edges by internal photoemission were from 0.4 eV too low to 1.4 eV too high. These figures are from before hydrogen was tethered to the anions in the melt. The channel's gap, which the barrier for electrons subtracts, is unchecked, as are the density, the permittivity and the bonds.", "properties": {}}, "caveats": ["The barriers rest on the dipoles of the film's faces, which the potential and the assumed amount of hydrogen set, and the standard errors leave that out. The potential feels no long-range field, and nothing keeps a film unpolarised. So a stack's barriers are for the film's middle, between faces whose own can differ by 2 eV. An insulator that is grown on a sheet may meet it quite differently, and its screening of the sheet's gap isn't included.", "A stack has a gap if r²SCAN gives it over 0.3 eV at its one k-point. The others are averaged in, and the mean is unsound if they are the majority.", "By our own rule, a cell is partly crystallised if its cations' strongest Bragg peak is over half a perfect crystal's. Glassy ones have 0.15 to 0.4 of it, and some lie between.", "The hybrid's gaps of these glasses can miss those of real films by about 2 eV either way. Silica's is 9.9 eV against a measured 8.9 (Afanas'ev and Stesmans, 2000).", "The quick quench leaves defects in some films, such as molecules of water, or silicon with under four anions."], "this_stack": {"electron_barrier_ev": 2.767, "hole_barrier_ev": 1.385, "r2scan_gap_at_one_k_point_ev": 1.597}, "mean_of_all_stacks": {"electron_barrier_ev": 2.798, "hole_barrier_ev": 1.356, "percent_with_a_gap": 100.0}, "partly_crystallised": false, "strongest_bragg_peak_of_the_cations": 0.242, "closest_pair_across_without_hydrogen": {"atoms": "Se–O", "angstrom": 2.94}, "hydrogens_on_no_anion": 0, "oxygens_with_two_or_more_hydrogens": 0, "silicons_with_under_four_anions": 0, "quench_ps": 14.7, "structure_from_learned_potential": {"lattice_angstrom": [[11.424, 0.0, 0.0], [-5.712, 9.894, 0.0], [0.0, 0.0, 26.815]], "sites_fractional": [["W", 0.162, 0.6477, 0.053], ["Se", 0.8276, 0.3127, 0.9926], ["Se", 0.8283, 0.3134, 0.1158], ["W", 0.3275, 0.9809, 0.0531], ["Se", 0.994, 0.6459, 0.9911], ["Se", 0.9954, 0.6478, 0.1153], ["W", 0.1622, 0.1479, 0.0531], ["Se", 0.8279, 0.8128, 0.9906], ["Se", 0.8264, 0.812, 0.1131], ["W", 0.3283, 0.4801, 0.0527], ["Se", 0.9969, 0.149, 0.9906], ["Se", 0.9948, 0.1469, 0.115], ["W", 0.4928, 0.8128, 0.0523], ["Se", 0.1613, 0.4805, 0.9908], ["Se", 0.1624, 0.4812, 0.1152], ["W", 0.494, 0.3135, 0.0536], ["Se", 0.1618, 0.9812, 0.9907], ["Se", 0.1602, 0.9805, 0.1152], ["W", 0.6598, 0.6447, 0.0522], ["Se", 0.329, 0.3137, 0.9907], ["Se", 0.3276, 0.3145, 0.1156], ["W", 0.8308, 0.9817, 0.0519], ["Se", 0.4944, 0.6466, 0.9901], ["Se", 0.4951, 0.6479, 0.1146], ["W", 0.6604, 0.1487, 0.0535], ["Se", 0.3271, 0.8145, 0.9906], ["Se", 0.3284, 0.8143, 0.115], ["W", 0.8279, 0.4797, 0.0538], ["Se", 0.4944, 0.1478, 0.9911], ["Se", 0.4937, 0.1468, 0.1159], ["W", 0.9957, 0.814, 0.0526], ["Se", 0.6615, 0.4776, 0.9916], ["Se", 0.6612, 0.4811, 0.1155], ["W", 0.9955, 0.314, 0.0534], ["Se", 0.6611, 0.9819, 0.9913], ["Se", 0.6635, 0.9807, 0.1121], ["O", 0.5924, 0.7499, 0.719], ["O", 0.4959, 0.4527, 0.6058], ["Ca", 0.4675, 0.321, 0.6766], ["Ca", 0.7175, 0.782, 0.8745], ["O", 0.3186, 0.3793, 0.7114], ["Ca", 0.2119, 0.1859, 0.3575], ["O", 0.5274, 0.707, 0.384], ["Si", 0.9946, 0.8093, 0.6701], ["Si", 0.9643, 0.9114, 0.4545], ["O", 0.0747, 0.5928, 0.8243], ["Ca", 0.4526, 0.2624, 0.5562], ["Ca", 0.0393, 0.7553, 0.5452], ["Ca", 0.1823, 0.1373, 0.7043], ["O", 0.4204, 0.1879, 0.4628], ["Ca", 0.0815, 0.2216, 0.4722], ["Ca", 0.6868, 0.6394, 0.6066], ["O", 0.6088, 0.2235, 0.5947], ["O", 0.6599, 0.7376, 0.5307], ["O", 0.3559, 0.1299, 0.8552], ["O", 0.2562, 0.6384, 0.7304], ["O", 0.5875, 0.9269, 0.2226], ["Si", 0.1655, 0.9157, 0.3169], ["O", 0.7793, 0.4515, 0.4376], ["O", 0.8076, 0.8454, 0.4371], ["O", 0.2948, 0.0333, 0.3492], ["Ca", 0.7637, 0.1564, 0.5621], ["O", 0.2998, 0.3243, 0.4288], ["Ca", 0.9899, 0.6081, 0.4013], ["O", 0.9414, 0.1906, 0.3081], ["O", 0.1954, 0.3248, 0.5433], ["O", 0.1877, 0.3913, 0.3375], ["O", 0.9211, 0.27, 0.5057], ["Ca", 0.8027, 0.1845, 0.758], ["Ca", 0.0466, 0.1137, 0.2553], ["Ca", 0.068, 0.1055, 0.582], ["O", 0.985, 0.2557, 0.8027], ["O", 0.1575, 0.1099, 0.7864], ["O", 0.4892, 0.6766, 0.2839], ["Ca", 0.692, 0.7991, 0.2351], ["O", 0.3479, 0.8594, 0.4484], ["O", 0.8234, 0.0049, 0.8868], ["O", 0.27, 0.2513, 0.2691], ["O", 0.9857, 0.2624, 0.4001], ["Ca", 0.0184, 0.5791, 0.7441], ["O", 0.1617, 0.6667, 0.5095], ["Ca", 0.2428, 0.9797, 0.4683], ["O", 0.2058, 0.6009, 0.248], ["O", 0.6581, 0.2624, 0.3682], ["O", 0.538, 0.4018, 0.7664], ["O", 0.6168, 0.7983, 0.6185], ["O", 0.3815, 0.0926, 0.7061], ["O", 0.8208, 0.5918, 0.559], ["O", 0.0342, 0.9639, 0.6548], ["Ca", 0.152, 0.3972, 0.7482], ["Ca", 0.823, 0.7447, 0.7582], ["O", 0.5412, 0.3997, 0.3968], ["Ca", 0.0362, 0.6076, 0.2758], ["O", 0.998, 0.7861, 0.4553], ["Ca", 0.7528, 0.2226, 0.3036], ["Ca", 0.9577, 0.0552, 0.8198], ["O", 0.5975, 0.9317, 0.5369], ["O", 0.3028, 0.8811, 0.7963], ["Ca", 0.8489, 0.0255, 0.3783], ["Ca", 0.4876, 0.021, 0.3882], ["Si", 0.6897, 0.4128, 0.3857], ["Ca", 0.3762, 0.8101, 0.2566], ["O", 0.6838, 0.0398, 0.4169], ["O", 0.9623, 0.4234, 0.3305], ["Ca", 0.8037, 0.9395, 0.6659], ["O", 0.5134, 0.4373, 0.4921], ["Si", 0.679, 0.4012, 0.7539], ["Ca", 0.4643, 0.5568, 0.7642], ["O", 0.0521, 0.2319, 0.6582], ["Ca", 0.3803, 0.1395, 0.2625], ["Ca", 0.8043, 0.257, 0.4392], ["Si", 0.6778, 0.8661, 0.5644], ["Ca", 0.2783, 0.8499, 0.7156], ["O", 0.7811, 0.5384, 0.3493], ["O", 0.0722, 0.7623, 0.3385], ["O", 0.5878, 0.172, 0.2496], ["Ca", 0.4667, 0.0888, 0.7866], ["O", 0.5022, 0.8895, 0.3285], ["O", 0.3988, 0.8899, 0.6416], ["Ca", 0.3307, 0.2928, 0.8172], ["O", 0.9302, 0.3506, 0.6093], ["Si", 0.5594, 0.7837, 0.3311], ["Ca", 0.7389, 0.6076, 0.4851], ["O", 0.8659, 0.4017, 0.8892], ["O", 0.3012, 0.5911, 0.594], ["Si", 0.6282, 0.8667, 0.7616], ["O", 0.1787, 0.6019, 0.4152], ["Si", 0.4416, 0.3332, 0.446], ["O", 0.7246, 0.859, 0.3196], ["Ca", 0.8559, 0.7588, 0.3331], ["O", 0.2869, 0.4708, 0.8196], ["Ca", 0.2716, 0.3863, 0.6259], ["O", 0.8303, 0.7305, 0.6722], ["Si", 0.9373, 0.2772, 0.6601], ["Ca", 0.4154, 0.7078, 0.6618], ["Ca", 0.5974, 0.8367, 0.456], ["O", 0.5678, 0.7761, 0.8124], ["Ca", 0.3282, 0.529, 0.4], ["O", 0.9122, 0.8159, 0.8341], ["Ca", 0.5675, 0.0935, 0.666], ["O", 0.257, 0.9426, 0.5467], ["O", 0.0596, 0.9733, 0.3106], ["O", 0.7896, 0.1389, 0.6683], ["O", 0.9069, 0.9416, 0.2099], ["Ca", 0.2672, 0.9881, 0.6244], ["O", 0.8285, 0.9901, 0.5795], ["O", 0.9604, 0.3735, 0.7082], ["O", 0.0726, 0.7608, 0.633], ["O", 0.2343, 0.9068, 0.2643], ["O", 0.8103, 0.5431, 0.7719], ["Ca", 0.8777, 0.5857, 0.8542], ["Si", 0.0261, 0.3273, 0.3442], ["Ca", 0.1464, 0.9235, 0.8195], ["Ca", 0.0545, 0.4087, 0.8604], ["Si", 0.2626, 0.6976, 0.4615], ["Ca", 0.3038, 0.6933, 0.8131], ["O", 0.6866, 0.3877, 0.6931], ["O", 0.6759, 0.2719, 0.7802], ["O", 0.6701, 0.5677, 0.8751], ["O", 0.3746, 0.6533, 0.4775], ["O", 0.813, 0.6791, 0.2532], ["O", 0.2831, 0.1883, 0.6201], ["Ca", 0.7809, 0.4272, 0.6158], ["O", 0.0511, 0.0357, 0.4149], ["Ca", 0.4151, 0.5364, 0.5366], ["O", 0.0464, 0.8043, 0.7276], ["Ca", 0.2987, 0.477, 0.2651], ["O", 0.024, 0.9898, 0.5076], ["O", 0.5798, 0.9759, 0.7493], ["Ca", 0.3655, 0.8181, 0.5597], ["Ca", 0.0918, 0.4535, 0.5482], ["O", 0.7964, 0.9524, 0.7589], ["H", 0.5851, 0.0927, 0.2345], ["H", 0.6095, 0.963, 0.1894], ["H", 0.9343, 0.8744, 0.2118], ["H", 0.7532, 0.5844, 0.2595], ["H", 0.6097, 0.4919, 0.8952], ["H", 0.7934, 0.0584, 0.9041], ["H", 0.3913, 0.1273, 0.8874], ["H", 0.7806, 0.324, 0.897]]}, "structure_after_r2scan": {"lattice_angstrom": [[11.424, 0.0, 0.0], [-5.712, 9.894, 0.0], [0.0, 0.0, 26.815]], "sites_fractional": [["W", 0.1665, 0.5975, 0.0477], ["Se", 0.8315, 0.2614, 0.9857], ["Se", 0.834, 0.2633, 0.1104], ["W", 0.3331, 0.9297, 0.048], ["Se", 0.9994, 0.5965, 0.9853], ["Se", 1.0, 0.5968, 0.1101], ["W", 0.1675, 0.0979, 0.0477], ["Se", 0.8339, 0.7636, 0.9852], ["Se", 0.8342, 0.7636, 0.1096], ["W", 0.3338, 0.4303, 0.0477], ["Se", 0.0016, 0.0972, 0.9848], ["Se", 0.0013, 0.0981, 0.1099], ["W", 0.4985, 0.7622, 0.0484], ["Se", 0.1666, 0.4304, 0.9853], ["Se", 0.1662, 0.4299, 0.1097], ["W", 0.5008, 0.2643, 0.048], ["Se", 0.1674, 0.9307, 0.9854], ["Se", 0.1664, 0.9304, 0.1102], ["W", 0.667, 0.5964, 0.0476], ["Se", 0.3345, 0.2643, 0.9853], ["Se", 0.3338, 0.2642, 0.1102], ["W", 0.8362, 0.9314, 0.0474], ["Se", 0.5004, 0.5974, 0.9855], ["Se", 0.5004, 0.5962, 0.1105], ["W", 0.6667, 0.0963, 0.0484], ["Se", 0.3337, 0.7638, 0.9854], ["Se", 0.332, 0.7628, 0.1106], ["W", 0.8333, 0.4295, 0.0477], ["Se", 0.5004, 0.0968, 0.9859], ["Se", 0.4995, 0.097, 0.1103], ["W", 0.0007, 0.7636, 0.0476], ["Se", 0.6674, 0.4297, 0.9853], ["Se", 0.6677, 0.4308, 0.1103], ["W", 0.9995, 0.2625, 0.0473], ["Se", 0.6653, 0.9284, 0.9864], ["Se", 0.6697, 0.9289, 0.1093], ["O", 0.595, 0.7678, 0.72], ["O", 0.503, 0.4674, 0.6087], ["Ca", 0.472, 0.3353, 0.6807], ["Ca", 0.7205, 0.7985, 0.8746], ["O", 0.3202, 0.3899, 0.715], ["Ca", 0.2028, 0.1992, 0.3636], ["O", 0.5234, 0.7402, 0.3835], ["Si", 0.9966, 0.8223, 0.6734], ["Si", 0.9631, 0.915, 0.4605], ["O", 0.0777, 0.6071, 0.8262], ["Ca", 0.4545, 0.2758, 0.5603], ["Ca", 0.0427, 0.7713, 0.5485], ["Ca", 0.1829, 0.1506, 0.706], ["O", 0.4267, 0.1974, 0.455], ["Ca", 0.0893, 0.2308, 0.4761], ["Ca", 0.693, 0.657, 0.6075], ["O", 0.6136, 0.239, 0.597], ["O", 0.6673, 0.7545, 0.5319], ["O", 0.354, 0.145, 0.8563], ["O", 0.2644, 0.6529, 0.733], ["O", 0.5303, 0.9114, 0.2106], ["Si", 0.1522, 0.9276, 0.3188], ["O", 0.7831, 0.4613, 0.4333], ["O", 0.8111, 0.8625, 0.4395], ["O", 0.2773, 0.0364, 0.3553], ["Ca", 0.7687, 0.1771, 0.5596], ["O", 0.3086, 0.3439, 0.4307], ["Ca", 0.994, 0.628, 0.4036], ["O", 0.9466, 0.2065, 0.307], ["O", 0.2005, 0.335, 0.5463], ["O", 0.1905, 0.4116, 0.3402], ["O", 0.9301, 0.2884, 0.5028], ["Ca", 0.802, 0.2043, 0.7594], ["Ca", 0.0474, 0.1172, 0.2562], ["Ca", 0.0699, 0.1162, 0.5858], ["O", 0.9835, 0.2709, 0.804], ["O", 0.1554, 0.1226, 0.7874], ["O", 0.4699, 0.7027, 0.2854], ["Ca", 0.6624, 0.8188, 0.2312], ["O", 0.355, 0.8796, 0.4532], ["O", 0.8222, 0.0221, 0.8886], ["O", 0.266, 0.2605, 0.2756], ["O", 0.0064, 0.2478, 0.4003], ["Ca", 0.0241, 0.5968, 0.7455], ["O", 0.1693, 0.6844, 0.5126], ["Ca", 0.2412, 0.9966, 0.47], ["O", 0.1751, 0.5968, 0.254], ["O", 0.6446, 0.2697, 0.3631], ["O", 0.5453, 0.424, 0.7694], ["O", 0.6213, 0.8157, 0.619], ["O", 0.3836, 0.1063, 0.7099], ["O", 0.8246, 0.6011, 0.562], ["O", 0.0317, 0.9754, 0.6578], ["Ca", 0.1524, 0.4112, 0.749], ["Ca", 0.8223, 0.7558, 0.7607], ["O", 0.5516, 0.4249, 0.3967], ["Ca", 0.9938, 0.5683, 0.2877], ["O", 0.9881, 0.784, 0.46], ["Ca", 0.7071, 0.1432, 0.3141], ["Ca", 0.959, 0.0717, 0.821], ["O", 0.6046, 0.9497, 0.5362], ["O", 0.3061, 0.8946, 0.7995], ["Ca", 0.8653, 0.0256, 0.3782], ["Ca", 0.4814, 0.0484, 0.3955], ["Si", 0.6925, 0.4232, 0.3816], ["Ca", 0.3397, 0.8139, 0.2601], ["O", 0.6967, 0.063, 0.4064], ["O", 0.9552, 0.4207, 0.3514], ["Ca", 0.8044, 0.9555, 0.6682], ["O", 0.5184, 0.4418, 0.4942], ["Si", 0.6822, 0.4134, 0.7595], ["Ca", 0.4615, 0.5737, 0.7645], ["O", 0.0564, 0.2483, 0.6608], ["Ca", 0.3963, 0.1655, 0.2782], ["Ca", 0.8311, 0.2812, 0.4314], ["Si", 0.6842, 0.8841, 0.565], ["Ca", 0.2874, 0.8663, 0.7186], ["O", 0.7853, 0.5457, 0.3431], ["O", 0.0601, 0.7666, 0.3335], ["O", 0.5922, 0.1802, 0.2531], ["Ca", 0.4694, 0.1026, 0.7906], ["O", 0.5009, 0.9272, 0.3263], ["O", 0.4033, 0.9061, 0.6433], ["Ca", 0.3309, 0.3063, 0.8153], ["O", 0.932, 0.361, 0.6096], ["Si", 0.5504, 0.8143, 0.3303], ["Ca", 0.7438, 0.6111, 0.4874], ["O", 0.8641, 0.4088, 0.8919], ["O", 0.3077, 0.603, 0.595], ["Si", 0.6301, 0.883, 0.7632], ["O", 0.1856, 0.6257, 0.4169], ["Si", 0.4499, 0.3477, 0.4451], ["O", 0.714, 0.8878, 0.3153], ["Ca", 0.8339, 0.7559, 0.3214], ["O", 0.2859, 0.4836, 0.8213], ["Ca", 0.277, 0.4002, 0.6282], ["O", 0.832, 0.7373, 0.6751], ["Si", 0.94, 0.2914, 0.6615], ["Ca", 0.4196, 0.7235, 0.6619], ["Ca", 0.6048, 0.8605, 0.4554], ["O", 0.5689, 0.7914, 0.814], ["Ca", 0.3331, 0.5489, 0.401], ["O", 0.914, 0.8312, 0.8365], ["Ca", 0.572, 0.1107, 0.6681], ["O", 0.2653, 0.9657, 0.5491], ["O", 0.0373, 0.9777, 0.3173], ["O", 0.7931, 0.1541, 0.6716], ["O", 0.8836, 0.9528, 0.2097], ["Ca", 0.2699, 0.0016, 0.6276], ["O", 0.8323, 0.0112, 0.581], ["O", 0.9637, 0.3923, 0.7085], ["O", 0.0776, 0.7764, 0.6364], ["O", 0.2299, 0.9437, 0.2658], ["O", 0.8163, 0.5573, 0.7741], ["Ca", 0.8818, 0.5987, 0.8563], ["Si", 0.0282, 0.3303, 0.3479], ["Ca", 0.1457, 0.9361, 0.819], ["Ca", 0.058, 0.4231, 0.8613], ["Si", 0.2693, 0.7165, 0.4642], ["Ca", 0.3072, 0.7083, 0.8165], ["O", 0.6855, 0.3816, 0.6996], ["O", 0.6787, 0.2905, 0.7913], ["O", 0.6789, 0.5875, 0.8793], ["O", 0.3811, 0.6703, 0.4787], ["O", 0.7496, 0.6772, 0.2453], ["O", 0.2873, 0.2025, 0.6245], ["Ca", 0.7846, 0.4404, 0.6208], ["O", 0.067, 0.0409, 0.4245], ["Ca", 0.4216, 0.5506, 0.5372], ["O", 0.0502, 0.8201, 0.7309], ["Ca", 0.2895, 0.49, 0.2681], ["O", 0.0173, 0.9819, 0.5156], ["O", 0.582, 0.993, 0.7514], ["Ca", 0.3742, 0.8413, 0.5603], ["Ca", 0.0985, 0.4685, 0.5497], ["O", 0.7979, 0.9672, 0.7613], ["H", 0.5761, 0.1074, 0.2306], ["H", 0.5541, 0.9669, 0.1813], ["H", 0.9014, 0.8792, 0.205], ["H", 0.6995, 0.5801, 0.2458], ["H", 0.6057, 0.4988, 0.8869], ["H", 0.7895, 0.0818, 0.8979], ["H", 0.3917, 0.1426, 0.888], ["H", 0.7804, 0.333, 0.8804]]}, "definitions": "The barrier for holes is the channel's valence edge less the insulator's, and that for electrons is the insulator's conduction edge less the channel's. By our own rule, the glass's valence edge passes over one filled level for every 20 anions, which in oxides usually puts it 0.2 to 0.7 eV under the highest, and with nitrogen can put it further. Its conduction edge passes over up to as many empty levels that are spread over fewer than ten atoms.", "run_times": ["r²SCAN and HSE06 on the channel in our DFT code, 2 runs (3 to 12 atoms): 24 to 45 s each on 16 vCPUs (AMD EPYC, Intel Xeon).", "melt, quench and vibrations of the glass with PET-MAD, 6 runs (110 atoms): 2,308 to 2,383 s each on 4 vCPUs (AMD EPYC).", "r²SCAN relaxation of the glass in our DFT code, 6 runs (110 atoms): 135 to 1,179 s each on 16 vCPUs (AMD EPYC, Intel Xeon).", "levels of the glass in our DFT code, once with HSE06 and twice with dielectric-dependent PBE0, 6 runs (110 atoms): 240 to 661 s each on 16 vCPUs (AMD EPYC).", "melt and quench of the film with PET-MAD, 16 runs (144 atoms): 2,120 to 3,485 s each on 4 vCPUs (AMD EPYC).", "relaxation of the sheet on the film with PET-MAD and D3, 16 runs (180 atoms): 430 to 1,348 s each on 4 vCPUs (AMD EPYC).", "r²SCAN+rVV10 relaxation of the stack in our DFT code, 16 runs (180 atoms): 93 to 253 s each on 16 vCPUs (AMD EPYC, Intel Xeon)."]}